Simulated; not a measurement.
{"formula": "CuAuGa2O4", "space_group": "P-6m2", "property": "point defect", "of": {"defect": "Cu vacancy"}, "method": {"name": "DD-RSH-CAM supercell at one k-point, with the atoms held where r²SCAN left them after a search in PBEsol, and corrected for its size", "program": "VASP 6.6.1, with our DFT code for the band gap and the permittivities, and pydefect 0.10.1 for the correction"}, "notes": ["Charges from +1 to −1 were calculated, in a supercell of 96 atoms whose images lie 10.3 Å apart. There, at one mean-value k-point, away from Γ, VASP relaxed ten defect structures with PBEsol, and then, with r²SCAN, the best at each charge that the defect held. A relaxation stops, often at its first step in the second functional, once it is predicted to gain under 4 meV more in the first or 8 meV in the second, and that gain is counted. One that runs out of steps may have up to 50 meV left. The size correction (after Kumagai and Oba) uses a static permittivity of 8.1 to 12.3 by axis.", "The remaining notes are on the crystal's structure and ground state.", "r²SCAN binds monovalent Cu in oxides too weakly against divalent Cu and the metal, by about 0.1 eV for each Cu atom in our test against measurement. So it makes Cu₂O unstable against CuO and Cu, though the real one is stable.", "r²SCAN puts Cu's and Ag's filled d levels too high, so such a compound's gap is typically 0.8 to 1.5 eV too narrow, and can close."], "caution": "Some of these results are doubtful; see the notes after them.", "values": {"stable_charges": null, "transition_levels": null}, "structure": {"cell": {"a": 2.986, "c": 11.879}, "sites": [["Cu", "1a", 0, 0, 0], ["Au", "1d", "1/3", "2/3", 0.5], ["Ga", "2i", "2/3", "1/3", 0.2402], ["O", "2g", 0, 0, 0.1556], ["O", "2h", "1/3", "2/3", 0.3236]], "relaxed_in": "r²SCAN", "starting_structure": "a calculated one from the Open Quantum Materials Database"}, "ground_state": {"method": "r²SCAN", "program": "our DFT code", "energy_above_hull_meV_per_atom": 77, "magnetic_order": "none"}, "notes_on_the_results": {"notes": ["VASP then ran DD-RSH-CAM on two of the defect's structures and on the perfect cell, with the atoms held. Those are the states that were stable in r²SCAN or might become so, and the hybrid hasn't tested any other charge. The valence-band top is the perfect cell's highest level, moved by r²SCAN's step from its k-point to the true top, and the gap of 1.9 eV is DD-RSH-CAM's by our DFT code. These values leave out spin–orbit coupling, which narrows the ground state's gap by 0.09 eV. DD-RSH-CAM's share of exact exchange falls from 100% at short range to 15% at long range, which is the inverse of the crystal's electronic permittivity, and is half way between at 0.3 Å. Where a band edge is made of d levels whose shell isn't full, DD-RSH-CAM's gap can be far too wide: by 1 to 3 eV in the monoxides from MnO to NiO (Liu et al., 2020, J. Phys.: Condens. Matter 32, 015502). In our tests it is 0.7 eV too wide in TiO₂, whose shell is empty, and in LiCoO₂, whose cobalt has no moment, it is 6.5 eV where HSE06 gives 4.2. In our tests DD-RSH-CAM gives Cu₂O its measured gap, but makes those of CuCl, CuBr and CuI 0.5 to 0.8 eV too wide.", "Its levels in DD-RSH-CAM aren't settled, since at a charge of 0 a carrier has a wide orbital, which in so small a cell gains up to 0.3 eV too much by exchange with itself.", "Counting from the valence-band top, the study from r²SCAN's energies, in HSE06's gap of 1.5 eV, has (0/−1) shallow, about 0.058 eV from the valence-band top by a hydrogen-like model.", "These further numbers aren't settled. By DD-RSH-CAM's own states, at 0 and −1, (0/−1) lies 0.43 eV above the valence-band top. The energy of so spread a hole depends on the cell. At its one k-point, the perfect crystal's highest filled level lies 0.10 eV below the valence-band top, and the hole gains up to 0.27 eV by exchange with itself."], "on_the_method": {"known_error": "This sort of defect wasn't checked systematically, but donors' levels deeper than 0.1 eV were 0.4 eV from measured ones on average, and anion vacancies' 0.2 eV."}}, "run_times": {"this_property": ["Our DFT code, r²SCAN DFPT permittivity and Born charges with their ground state (8 atoms, 243 k-points, further k-points of its own for the field's response): 24 s on 4 vCPUs (AMD EPYC).", "Our DFT code, RPA@r²SCAN dielectric matrix at one q-point with its ground state (8 atoms, 9 k-points, 823 empty bands, 150 eV screening cutoff): 27 s on 4 vCPUs (Intel Xeon).", "Our DFT code, DD-RSH-CAM single point (8 atoms, 243 k-points): 37 s on 16 vCPUs (Intel Xeon).", "Our DFT code, DD-RSH-CAM's screened stand-in single point with band energies (8 atoms, 243 k-points, bands at 2 k-points): 62 s on 16 vCPUs (Intel Xeon).", "Our DFT code, r²SCAN single point (8 atoms, 128 k-points): 10 s on 4 vCPUs (Intel Xeon).", "Our DFT code, HSE06 single point with band energies (8 atoms, 243 k-points, bands at 2 k-points): 48 s on 16 vCPUs (Intel Xeon).", "Our DFT code, r²SCAN single point with band energies (8 atoms, 300 k-points, bands at 4 k-points): 9 s on 4 vCPUs (Intel Xeon).", "Our DFT code, r²SCAN DFPT Γ-point phonons, permittivity and Born charges with their ground state (8 atoms, 243 k-points, further k-points of its own for the field's response): 52 s on 16 vCPUs (Intel Xeon).", "pydefect, finite-size charge corrections, 10 runs: 2 to 4 s each on 4 vCPUs (Intel Xeon), summing to 26 s.", "Its runs, timed or not, include those on the perfect crystal, and the semilocal search for the defect's structures."]}}